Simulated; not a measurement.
{"property": "capture of carriers at a defect's level", "host": "Hf₀.₅Zr₀.₅O₂ in hafnia's polar orthorhombic form, with Hf and Zr in alternate (001) planes", "formula": "HfZrO4", "space_group": "Pc", "defect": "Al on a site of Zr next to an interstitial H", "symbol": "Al_Zr–H_i", "level": "(-1/-2)", "method": "Every value is calculated by DFT, and not measured, in our plane-wave PAW DFT code. Each is under its method's name: the screened hybrid HSE06; DD-r²SCAN, which is r²SCAN with a share of 1/ε∞ = 0.205 of unscreened exact exchange; the middle-range hybrid HISS; or plain r²SCAN, whose gap is too narrow. The cell has 144 sites, on r²SCAN's lattice, with one mean-value k-point and smooth cutoffs centred on 510 eV (HSE06 and HISS) and 540 eV (DD-r²SCAN and r²SCAN). Each charge's start came from a search of many sites, shapes and spins in r²SCAN and HSE06, on an earlier build. HSE06 relaxed those starts. To find two states that a downhill path joins, one charge's structure is then given the other charge and relaxed. Each method relaxed both states at those spins, and followed each along the line through the minima, with closed shells kept unpolarised. Lower electronic states were searched for at both minima's structures, and not at the other points. The points take a looser SCF tolerance than the default, which moved a test's energy by under 0.2 meV. Where the carrier leaves its orbital on the defect, the difference of the two curves is extended as a straight line. Levels have Kumagai and Oba's correction (Phys. Rev. B 89, 195205), and count from that method's own band edges. The ions beyond the cell are added, as a second vibration that a point charge displaces, to the relaxation energies, Huang–Rhys factors, light, barriers and cross-sections. Cross-sections follow Alkauskas, Yan and Van de Walle (Phys. Rev. B 90, 075202), on each method's anharmonic curves. All take HSE06's electron–phonon coupling with the bands within 26 meV of the edge, uncorrected for the cell's charge, and a point charge's Sommerfeld factor at HSE06's harmonic mean mass. That analysis is by our own code. There is no spin–orbit coupling, dispersion term, vibrational entropy or narrowing of the gap by vibrations.", "lab_check": {"result": "This kind missed most of the marks that were set before it was compared with measurements. Only its levels passed. The figures are HSE06's, mostly for Si, Ge and GaN, and no gate oxide or silicon nitride was checked.", "levels": "Passed in HSE06 and DD-r²SCAN, and missed in the other two. 55 of 57 were found, and missed by 0.13 eV on average (10% of the gap), and by up to 0.67. DD-r²SCAN's missed by 0.13, HISS's by 0.18 and r²SCAN's by 0.28. Differences within a host missed by 0.14 eV, which is 90% of their mean size, though those over 0.2 eV had the right sign in 93% of pairs. The only three in oxides (Ga₂O₃ and ZnO) were all about 0.4 eV too shallow (34 to 71% of their depth). HSE06's gaps of GaN and AlN are 8% too narrow, and the other hybrids' 5 to 16% too wide. Oxides' gaps may be further off.", "relaxation_energies": "Missed. 20 were too large by 0.17 eV on average (53% of the measured mean), as an offset and not a factor, and the other hybrids' were larger still. In GaN about 0.07 eV of that comes from how the measured ones are defined. Changes within a host were good to 28%, and those over 0.1 eV had the right sign in 96% of pairs. Ten phonon energies were 37% too low, largely as they leave out the ions beyond the cell.", "light": "Missed. All 16 energies were too low, by 0.45 eV on average (17%; DD-r²SCAN's missed by 12% and HISS's by 11%) and by up to 1.3 in ZnO, though changes over 0.2 eV within a host all had the right sign. Ten widths in GaN were within 11% on average, but their order was unreliable.", "cross_sections": "Missed badly. 30 of 44 got a value. The 16 that release under three times their relaxation energy were off by a median factor of 10, and by up to 10⁵. The other 14 were off by a median factor of about 6,000, and by up to 10¹⁰ or more, nearly all too low, as were all 7 at attractive centres.", "barriers": "Missed. The cross-sections' own had a value for only 11, which missed by 0.02 eV on average, or as much as their size. Of the 16 classical barriers on the curves, 8 were under 0.1 eV, and the rest were 0.12 to 2.3 eV. So a high barrier or a small cross-section here doesn't show that the real capture is slow."}, "known_error": "A random sample, of 69 levels of 25 defects, was repeated in HSE06 in a cell about twice as large, at one k-point. In gaps over 2 eV the levels moved by 0.3% of the gap on average, the relaxation energies by 1.5% of their mean and the barriers by 5% of theirs. In narrower gaps those were 1.3%, 7% and 27%, the last mostly in a few cases. Cross-sections typically moved under twofold, but at worst by over 10⁵ (in Ge). By the later, fuller set of those repeats, about one in nine distances between the minima, and one in seven Huang–Rhys factors, moved by 10% or more. Searching 26 crossings in all coordinates changed their barriers by about 20% of their mean, and lowered 5 by over 0.1 eV. In a small cell, VASP's HSE06 repeated 172 sums of the two relaxation energies to 0.3% of their mean in the wider gaps, and to 0.5% in the narrower. In one more it ended in another electronic state, and was 55% higher. A barrier that rests on an extended curve is rough. Searching 61 defects again, with three times the random moves, found a lower state at 7 of their 183 stable charges (4%).", "definitions": "Q is the mass-weighted distance along the straight line from the higher charge's minimum (x = 0) to the lower's (x = 1). A charge's relaxation energy is its energy at the other's structure above its own minimum. Its phonon energy is from the cell's curvature along Q about that minimum, and its Huang–Rhys factor counts the phonons in its relaxation. A barrier on the curves is the least classical energy at which the two states meet, with the carrier at its band's edge. Tunnelling or a crossing off the line can make a real activation energy far lower, and a repulsive centre's field adds to it. Marcus's is (released − λ)²/4λ, for the mean relaxation energy λ, where the two are within twofold. A capture is inverted if it releases more than the final charge's relaxation energy. Light's energies are vertical ones, between the level and that band's edge. They're given where they lie in the gap and both charges keep the carrier on the defect, and don't show that it glows. A width is at half height, for a Gaussian. It takes one vibration along the line for all those in the cell, and so is narrower than they would give wherever soft and stiff ones both take part. A cross-section is for direct capture by many phonons alone, into one final structure, and is the coefficient over √(3kT/m), with the density-of-states mass. It leaves out capture through excited or hydrogen-like states, other vibrations, Auger capture and light, so a real one can be far larger. The carrier is taken to be in its band, though many oxides trap holes by themselves. A host's atom between the sites, with an empty site beside it, has sometimes just swung aside by about 1 Å, with its bonds whole. A small v is a vacancy.", "notes_with_values_in_HSE06_unless_they_name_another_method": ["In this host HSE06 traps a hole with no defect, about 0.35 eV from its band's edge. So a defect binds one only by as much as its level is deeper than that.", "Some of these results are doubtful; see the notes after them."], "band_gap_eV": {"HSE06": 5.62, "DD-r²SCAN": 6.33, "HISS": 6.49, "r²SCAN": 4.47}, "level_above_valence_band_eV": {"HSE06": 2.48, "DD-r²SCAN": 2.88, "HISS": 3.06, "r²SCAN": 1.77}, "distance_between_the_minima_u½Å": {"HSE06": 5.06, "DD-r²SCAN": 4.98, "HISS": 4.93, "r²SCAN": 4.99}, "longest_move_of_an_atom_Å": {"HSE06": 0.55, "DD-r²SCAN": 0.54, "HISS": 0.54, "r²SCAN": 0.54}, "part_of_each_relaxation_energy_from_ions_beyond_the_cell_eV": 0.29, "states": [{"charge": -1, "net_spin_μB": 1, "structure_in_HSE06": "One H lies between the sites, with 1 O at 1.55 Å. One Al lies on a 7-fold site of Zr, with 6 O at 1.90 to 2.13 Å. Those two atoms are 3.15 Å apart.", "relaxation_energy_eV": {"HSE06": 1.85, "DD-r²SCAN": 1.94, "HISS": 2.09, "r²SCAN": 1.6}, "phonon_energy_meV": {"HSE06": 23, "DD-r²SCAN": 25, "HISS": 26, "r²SCAN": 23}, "Huang_Rhys_factor": {"HSE06": 71.0, "DD-r²SCAN": 70.0, "HISS": 72.0, "r²SCAN": 61.0}}, {"charge": -2, "net_spin_μB": 0, "structure_in_HSE06": "One H lies between the sites, with 1 Hf at 1.99 Å, 5 O at 2.13 to 2.38 Å and 2 Zr at 2.15 Å. One Al lies on a 7-fold site of Zr, with 6 O at 1.91 to 2.07 Å. Those two atoms are 3.32 Å apart. Of the host's other atoms, these have drawn together: Hf–O from 3.28 to 2.42 Å.", "relaxation_energy_eV": {"HSE06": 2.44, "DD-r²SCAN": 2.48, "HISS": 2.57, "r²SCAN": 2.27}, "phonon_energy_meV": {"HSE06": 30, "DD-r²SCAN": 31, "HISS": 32, "r²SCAN": 30}, "Huang_Rhys_factor": {"HSE06": 75.0, "DD-r²SCAN": 75.0, "HISS": 76.0, "r²SCAN": 70.0}}], "electron_capture": {"reaction": "Al_Zr–H_i(-1) + e⁻ → Al_Zr–H_i(-2)", "centre": "repulsive", "energy_released_eV": {"HSE06": 3.14, "DD-r²SCAN": 3.45, "HISS": 3.43, "r²SCAN": 2.69}, "barrier_rests_on_an_extended_curve_in": "r²SCAN", "barrier_on_the_curves_eV": {"HSE06": 0.06, "HISS": 0.09, "r²SCAN": 0.02}, "Marcus's_barrier_eV": {"HSE06": 0.12, "DD-r²SCAN": 0.17, "HISS": 0.13, "r²SCAN": 0.07}, "emitted_light_eV": {"HSE06": 0.7, "DD-r²SCAN": 0.97, "HISS": 0.86, "r²SCAN": 0.42}, "its_width_at_0_K_eV": {"DD-r²SCAN": 0.63, "HISS": 0.65}, "absorbed_light_that_frees_the_carrier_eV": {"HSE06": 4.99, "DD-r²SCAN": 5.39, "HISS": 5.53, "r²SCAN": 4.3}, "direct_multiphonon_cross_section_at_300_K_cm²": {"HSE06": 5.2e-17, "DD-r²SCAN": 8.2e-18, "HISS": 2e-17, "r²SCAN": 1.5e-16}, "its_range_among_the_hybrids_in_decades": 0.8, "in_HSE06": {"coupling_eV_per_u½Å": 0.019, "coupling_taken_at": "Al_Zr–H_i(-2)", "Sommerfeld_factor_at_300_K": 0.015, "coefficient_at_300_K_cm³_per_s": 4.5e-10, "cross_section_cm²": {"150 K": 7.4e-18, "450 K": 1.3e-16}, "its_activation_energy_near_300_K_eV": 0.07}}, "hole_capture": {"reaction": "Al_Zr–H_i(-2) + h⁺ → Al_Zr–H_i(-1)", "centre": "attractive", "energy_released_eV": {"HSE06": 2.48, "DD-r²SCAN": 2.88, "HISS": 3.06, "r²SCAN": 1.77}, "barrier_rests_on_an_extended_curve_in": "HSE06 and r²SCAN", "barrier_on_the_curves_eV": {"r²SCAN": 0.01}, "Marcus's_barrier_eV": {"HSE06": 0.01, "DD-r²SCAN": 0.05, "HISS": 0.06, "r²SCAN": 0.0}, "emitted_light_eV": {"HSE06": 0.63, "DD-r²SCAN": 0.94, "HISS": 0.97, "r²SCAN": 0.17}, "its_width_at_0_K_eV": {"DD-r²SCAN": 0.52, "HISS": 0.56}, "absorbed_light_that_frees_the_carrier_eV": {"HSE06": 4.92, "DD-r²SCAN": 5.36, "HISS": 5.64, "r²SCAN": 4.04}, "doubts_on_the_cross_section": "With the coupling at Al_Zr–H_i(-2) instead, HSE06 gives 6.9e-15 cm². A value over 1.7e-14 cm² passes what s-wave scattering allows at 300 K, so it only shows that the capture is very fast.", "direct_multiphonon_cross_section_at_300_K_cm²": {"HSE06": 1.3e-13, "DD-r²SCAN": 4.6e-15, "HISS": 6.5e-15, "r²SCAN": 1.4e-12}, "its_range_among_the_hybrids_in_decades": 1.5, "in_HSE06": {"coupling_eV_per_u½Å": 0.033, "coupling_taken_at": "Al_Zr–H_i(-1)", "Sommerfeld_factor_at_300_K": 18.0, "coefficient_at_300_K_cm³_per_s": 9.2e-07, "cross_section_cm²": {"150 K": 1.4e-13, "450 K": 1.3e-13}, "its_activation_energy_near_300_K_eV": 0.0}}, "agreement_between_methods": {"the_level_lies": {"in the gap's lower half": "HSE06, DD-r²SCAN, HISS and r²SCAN"}, "the_lower_barrier_on_the_curves_is": {"neither, within 0.05 eV or both too high": "HSE06 and r²SCAN", "the electron's": "DD-r²SCAN and HISS"}, "the_electron's_capture_is": {"inverted": "HSE06, DD-r²SCAN, HISS and r²SCAN"}, "the_hole's_capture_is": {"inverted": "HSE06, DD-r²SCAN, HISS and r²SCAN"}, "range_of_λ_among_the_hybrids_as_percent_of_its_mean": 8}, "atoms_in_HSE06": {"orbital_that_takes_the_carrier": "By Löwdin's projections at x = 0.4 and one k-point, which can make like atoms differ, it has 32% on H1 (mostly s), 22% on O1 (mostly p) and 12% on Hf1 (mostly d), and 2% on the half of the atoms that is furthest from the defect.", "bonds_and_near_distances_that_change_most_Å_from_-1_to_-2": ["Hf2–O1 3.098 → 2.421", "O1–H1 1.552 → 2.129", "Zr2–O11 2.386 → 2.759", "Zr2–H1 2.438 → 2.152", "Zr1–H1 2.403 → 2.153", "Zr1–O12 2.281 → 2.462"], "columns": "atom | place at x = 0, in Å from the defect's middle | move to x = 1, in Å | moments at x = 0 and 1, in μB | Bader charges likewise", "nearest_atoms": ["H1 | 1.57 0.07 0.08 | 0.13 0.11 0.18 | 0.28 0.00 | -0.07 -0.55", "Al1 | -1.57 -0.07 -0.08 | -0.01 -0.04 0.01 | 0.00 0.00 | 2.58 2.59", "O1 | 2.17 0.89 -1.10 | 0.24 0.32 -0.37 | 0.26 0.00 | -1.27 -1.38", "O2 | -1.96 0.83 1.55 | 0.00 0.00 0.00 | 0.00 0.00 | -1.48 -1.48", "O3 | -0.55 1.34 -0.90 | 0.05 -0.09 0.00 | 0.00 0.00 | -1.48 -1.48", "O4 | -3.13 0.82 -0.91 | 0.01 0.01 0.00 | 0.00 0.00 | -1.44 -1.44", "O5 | -0.15 -1.15 0.89 | 0.00 -0.02 -0.01 | 0.05 0.00 | -1.46 -1.46", "O6 | -2.27 -1.41 -1.44 | 0.00 -0.01 0.00 | 0.00 0.00 | -1.47 -1.48", "O7 | -2.68 -1.50 1.04 | 0.00 0.02 -0.01 | 0.00 0.00 | -1.42 -1.44", "Hf1 | 1.57 -0.21 2.21 | 0.01 -0.01 -0.01 | 0.15 0.00 | 2.71 2.71", "O8 | 2.67 -1.65 1.06 | 0.00 -0.04 0.01 | 0.06 0.00 | -1.39 -1.39", "O9 | 0.69 1.55 1.66 | -0.01 0.01 0.11 | 0.03 0.00 | -1.36 -1.35", "Zr1 | 3.94 -0.20 -0.23 | -0.15 0.07 0.05 | 0.03 0.00 | 2.73 2.69", "O10 | 3.33 0.81 1.55 | 0.05 0.00 0.11 | 0.02 0.00 | -1.38 -1.38", "Zr2 | 1.18 2.46 -0.19 | 0.01 -0.23 0.06 | 0.01 0.00 | 2.73 2.69", "O11 | 2.86 3.52 -1.52 | 0.14 0.20 -0.07 | 0.00 0.00 | -1.38 -1.35", "O12 | 5.53 -1.21 -1.51 | -0.01 -0.01 -0.04 | 0.00 0.00 | -1.38 -1.38", "Hf2 | 4.21 2.50 -2.78 | -0.08 -0.10 0.10 | 0.01 0.00 | 2.78 2.79"]}, "curves_in_HSE06": {"columns": "x | Q in u½Å | the cell's energy in eV above its own minimum, of Al_Zr–H_i(-1) | of Al_Zr–H_i(-2). Brackets mark a point that the curve leaves out, as one charge's electrons are changing their state there or before it, and a dash one that wasn't obtained.", "points": ["-1.03 | -5.22 | 1.234 | –", "-0.61 | -3.10 | 0.555 | (4.080)", "-0.29 | -1.47 | 0.137 | 3.208", "0.00 | 0.00 | 0.000 | 2.159", "0.20 | 1.01 | 0.067 | 1.463", "0.40 | 2.02 | 0.266 | 0.865", "0.60 | 3.04 | 0.587 | 0.403", "0.80 | 4.05 | 1.024 | 0.106", "1.00 | 5.06 | 1.562 | 0.000", "1.23 | 6.24 | (2.276) | 0.163", "1.44 | 7.30 | (2.905) | 0.628", "1.64 | 8.30 | – | 1.438", "1.83 | 9.27 | – | 2.653"]}, "host_crystal": {"primitive_cell_Å": ["0.0000 5.0511 0.0000", "-0.0077 0.0000 5.0781", "5.2654 0.0000 -0.0080"], "supercell_matrix": [[-2, 1, -1], [1, -2, -1], [-1, -2, 1]], "nearest_image_Å": 12.5, "means_over_directions_in_r²SCAN": {"optical_permittivity": 4.88, "static_permittivity": 23.6, "mean_longitudinal_optical_phonon_meV": 83}, "masses_of_one_band_and_valley_in_HSE06": {"electron": {"density_of_states": 1.8, "harmonic_mean": 1.8}, "hole": {"density_of_states": 2.5, "harmonic_mean": 1.7}}}, "notes_on_the_results": {"notes_with_values_in_HSE06_unless_they_name_another_method": ["This Al_Zr–H_i(-1) lies 0.99 eV above the lowest that was found at that charge, and so is metastable. The level between the two charges' lowest states is at 3.47 eV from the valence band's edge.", "Al_Zr–H_i(-1) is never the lowest charge (a negative U), by at least 0.96 eV: 0 and -2 are equal at 4.42 eV from the valence band's edge."]}, "run_times": ["HSE06 relaxation and search for lower electronic states in our DFT code, 4 runs (145 atoms): 28 to 52 s each on one H100.", "HSE06 in our DFT code: both charges' relaxations, the points of both curves, and the searches for lower electronic states (145 atoms): 209 s on one H100.", "HSE06 relaxation of the perfect supercell, and band edges in the primitive cell, in our DFT code (144 atoms): 24 s on one H200.", "HSE06 electron–phonon couplings with the band edges in our DFT code (145 atoms): 141 s on one H100.", "DD-r²SCAN in our DFT code: both charges' relaxations, the points of both curves, and the searches for lower electronic states (145 atoms): 247 s on one H100.", "DD-r²SCAN relaxation of the perfect supercell, and band edges in the primitive cell, in our DFT code (144 atoms): 24 s on one H200.", "HISS in our DFT code: both charges' relaxations, the points of both curves, and the searches for lower electronic states (145 atoms): 307 s on one H100.", "HISS relaxation of the perfect supercell, and band edges in the primitive cell, in our DFT code (144 atoms): 34 s on one H200.", "r²SCAN in our DFT code: both charges' relaxations, the points of both curves, and the searches for lower electronic states (145 atoms): 922 s on 32 vCPUs (AMD EPYC 9755).", "r²SCAN relaxation of the perfect supercell, and band edges in the primitive cell, in our DFT code (144 atoms): 17 s on 32 vCPUs (AMD EPYC)."]}